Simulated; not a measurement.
{"formula": "CdGaSbS", "space_group": "R3m", "property": "point defect", "of": {"defect": "Cd vacancy"}, "method": {"name": "HSE06 supercell at one k-point, with the atoms held where r²SCAN+rVV10 left them after a search in PBEsol, and corrected for its size", "program": "VASP 6.6.1, with our DFT code for the band gap and the permittivities, and pydefect 0.10.1 for the correction", "known_error": "This sort of defect wasn't checked systematically, but donors' levels deeper than 0.1 eV were 0.3 eV from measured ones on average, and anion vacancies' 0.5 eV."}, "notes": ["Charges from +2 to −2 were calculated, in a supercell of 48 atoms whose images lie 11.2 Å apart. There, at one mean-value k-point, away from Γ, VASP relaxed 21 defect structures with PBEsol, and then, with r²SCAN+rVV10, the best at each charge that the defect held. A relaxation stops, often at its first step in the second functional, once it is predicted to gain under 4 meV more in the first or 8 meV in the second, and that gain is counted. One that runs out of steps may have up to 50 meV left. The size correction (after Kumagai and Oba) uses a static permittivity of 11.7 to 12.4 by axis.", "At a charge of 0 or above, the vacancy's holes can bond the anions around it in many ways. So further starting structures brought those anions together, or moved one towards the empty site. The most promising new structures, if any, were also relaxed in r²SCAN+rVV10, and count where it finds them clearly lower. A still lower one isn't ruled out.", "A shallow level's depth isn't the hybrid's own, since the model takes its mass and permittivity from the study in r²SCAN.", "The remaining notes are on the crystal's structure and ground state.", "Without spin–orbit coupling, a narrow gap in r²SCAN+rVV10 of a compound of Sb, Te, Hg or Tl can be too wide as well as too narrow.", "With spin–orbit coupling a gap in r²SCAN+rVV10 is usually too narrow, so it needn't be nearer the real one than the gap without."], "caution": "Some of these results are doubtful; see the notes after them.", "values": {"host_band_gap_eV": 0.91, "stable_charges": [0, -1, -2], "transition_levels": [{"charges": "0/-1", "above_valence_band_eV": 0.03, "below_conduction_band_eV": 0.88, "kind": "shallow acceptor"}, {"charges": "-1/-2", "above_valence_band_eV": 0.12, "below_conduction_band_eV": 0.79, "kind": "shallow acceptor"}]}, "structure": {"cell": {"a": 4.239, "c": 20.65}, "sites": [["Cd", "3a", 0, 0, 0], ["Ga", "3a", 0, 0, 0.489], ["Sb", "3a", 0, 0, 0.8655], ["S", "3a", 0, 0, 0.3762]], "relaxed_in": "r²SCAN+rVV10", "starting_structure": "a calculated one, made by putting other elements into a structure from the Materials Project or the Crystallography Open Database and relaxing it with the learned potential PET-OMat"}, "ground_state": {"method": "r²SCAN+rVV10", "program": "our DFT code", "energy_above_hull_meV_per_atom": 14, "magnetic_order": "none"}, "repeats": [{"of": "the study of a defect in HSE06", "report": ["Our DFT code repeated one HSE06 run for each charge that counts, on the structure that was picked from VASP's runs, with its own PAW files. Counting from the valence-band top, it has (0/−1) shallow, about 0.029 eV from the valence-band top by a hydrogen-like model (shallow, about 0.029 eV from the valence-band top by a hydrogen-like model); (−1/−2) shallow, about 0.12 eV from the valence-band top by a hydrogen-like model (shallow, about 0.12 eV from the valence-band top by a hydrogen-like model). VASP's values are in brackets. Any hydrogen-like estimate comes from our DFT code's own mass. The gap, the step from the supercell's k-point to the true valence-band top and the permittivity weren't repeated. Our DFT code's orbitals weren't examined, so VASP's runs decide which states count. A shallow level is a hydrogen-like estimate, and the search for a deeper state wasn't repeated.", "VASP finds no donor level, and the states that our DFT code repeated give none.", "The repeat doesn't remove any doubt that the notes give."], "run_times": {"this_calculation": ["Our DFT code, HSE06 single point, 2 runs (1 k-point): 37 s (48 atoms) and 78 s (47 atoms, charged cell) on 16 vCPUs.", "pydefect, finite-size charge corrections: 3 s on 4 vCPUs (AMD EPYC).", "Our DFT code, r²SCAN+rVV10 single point with band energies (4 atoms, 196 k-points, bands at 26 k-points): 11 s on 4 vCPUs (Intel Xeon).", "Together these used 32 vCPU-minutes."]}}], "notes_on_the_results": {"notes": ["VASP then ran HSE06 on two of the defect's structures and on the perfect cell, with the atoms held. Those are the states that were stable in r²SCAN or might become so, and the hybrid hasn't tested any other charge. The valence-band top is the perfect cell's highest level, moved by r²SCAN's step from its k-point to the true top, and the gap of 0.9 eV is HSE06's by our DFT code. These values leave out spin–orbit coupling, which narrows the ground state's gap by 0.20 eV.", "As the Fermi level rises through the gap, the defect's charge goes from 0 to −1, then −2. (0/−1) is shallow: no deeper state of its hole was found, and a hydrogen-like model with a calculated band mass of 0.32 free-electron masses binds it by roughly 0.029 eV. (−1/−2) is shallow: no deeper state of its hole was found, and a hydrogen-like model with a calculated band mass of 0.32 free-electron masses binds it by roughly 0.12 eV. No positive state was found to be stable in the gap.", "Counting from the valence-band top, the study from r²SCAN+rVV10's energies, in the same gap, has (0/−1) shallow, about 0.029 eV from the valence-band top by a hydrogen-like model; (−1/−2) shallow, about 0.12 eV from the valence-band top by a hydrogen-like model.", "At a charge of −2, its 3 nearest S (at first 2.60 Å away) move about 0.05 Å inwards, and its nearest Sb (at first 2.78 Å away) moves about 0.35 Å inwards.", "In HSE06 some of the charge is in a band at a charge of −1, so that state is left out.", "These further numbers aren't settled. A state at a charge of −1 isn't counted, since some of the charge is in a band. If it is counted, then by HSE06's own states, at −1 and −2, (−1/−2) lies 0.16 eV above the valence-band top. The energy of so spread a hole depends on the cell. At its one k-point, the perfect crystal's highest filled level lies 0.41 eV below the valence-band top, and the hole gains up to 0.10 eV by exchange with itself."]}, "run_times": {"this_property": ["Our DFT code, r²SCAN single point, 2 runs (4 atoms): 6 s (108 k-points) and 8 s (392 k-points) on 4 vCPUs (AMD EPYC).", "Our DFT code, r²SCAN single point with band energies, 4 runs (4 atoms): from 5 s (196 k-points, bands at 4 k-points) to 13 s (242 k-points, bands at 150 k-points) on 4 vCPUs (AMD EPYC), summing to 32 s.", "Our DFT code, HSE06 single point with band energies (4 atoms, 196 k-points, bands at 1 k-point): 36 s on 16 vCPUs (AMD EPYC).", "Our DFT code, r²SCAN DFPT Γ-point phonons, permittivity and Born charges with their ground state (4 atoms, 392 k-points, further k-points of its own for the field's response): 1.7 min on 4 vCPUs (AMD EPYC).", "pydefect, finite-size charge corrections, 18 runs: 1 to 3 s each on 4 vCPUs, summing to 37 s.", "Its runs, timed or not, include those on the perfect crystal, and the semilocal search for the defect's structures."]}}